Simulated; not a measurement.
{"formula": "La4IrSn3", "space_group": "Pmm2", "property": "Mössbauer parameters", "of": {"nucleus": "193Ir"}, "method": {"name": "r²SCAN", "program": "dft", "known_error": "These runs use's own PAW data, which differ from the ground state's."}, "notes": ["Spin–orbit coupling is left out, which can move the gradients at and beside Ir and Sn. In our tests it moved some heavy elements' by next to nothing, and Bi's in Bi₂Se₃ by over half."], "structure": {"cell": {"a": 4.556, "b": 4.68, "c": 11.355}, "sites": [["La", "1a", 0, 0, 0], ["La", "1b", 0, 0.5, 0.4359], ["La", "1c", 0.5, 0, 0.6822], ["La", "1d", 0.5, 0.5, 0.1883], ["Ir", "1a", 0, 0, 0.2443], ["Sn", "1b", 0, 0.5, 0.7335], ["Sn", "1c", 0.5, 0, 0.3894], ["Sn", "1d", 0.5, 0.5, 0.9078]], "relaxed_in": "r²SCAN", "starting_structure": "a calculated one from the Alexandria database"}, "values": {"sites": {"Ir": {"isomer_shift_mm_per_s": 1.18, "quadrupole_splitting_mm_per_s": -5.16, "Vzz_1e21_V_per_m2": -31.0, "asymmetry": 0.7, "Vzz_axis": "along a"}}}, "ground_state": {"method": "r²SCAN", "program": "dft", "energy_above_hull_meV_per_atom": 92, "magnetic_order": "none"}, "notes_on_the_results": {"notes": ["The parameters are for atoms at rest. Velocities are for the γ ray of 73 keV. The splitting has the sign of eQVzz, for the ground level's tabulated quadrupole moment Q of +751 mb (Stone, IAEA, INDC(NDS)-0833, 2021).", "By Löwdin's projections in the DFT code, Ir's d orbitals hold 8.13 electrons, and dxy + dx²−y² − (dxz + dyz)/2 − dz² is +0.03, with z along the axis of Vzz. These counts move charge from anions to cations, so they compare only between sites with like neighbours, and to about 0.03 electron. A positive imbalance makes Vzz more positive, but uneven p orbitals, which aren't counted, often outweigh it.", "The isomer shift is against Ir metal, from the density at the nucleus by a straight line that is fitted to the measured shifts of 7 sites. So few sites make the known error itself unsure, and five of them are complex ions, which we calculated in salts of our own choice."]}, "run_times": {"this_property": ["r²SCAN single point with electric field gradients (8 atoms, 1,620 k-points): 85 s on 16 vCPUs (Intel Xeon).", "r²SCAN single point with electric field gradients on a coarser k-mesh as a check (8 atoms, 840 k-points): 2.6 min on 4 vCPUs (Intel Xeon).", "r²SCAN single point (8 atoms, 384 k-points): 41 s on 4 vCPUs (AMD EPYC).", "Together these used 36 vCPU-minutes."]}}